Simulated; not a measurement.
{"material": "rock-salt MgO with 4 Be for Mg in 16 formula units, with its cations in a quasi-random order, stress-free", "wanted": "its energy against competing phases", "series": ["rock-salt MgO with n times 1 Be for Mg, with its cations in a quasi-random order, stress-free: the share changes", "rock-salt MgO with 4 M for Mg in 16 formula units, with its cations in a quasi-random order, stress-free: M changes", "rock-salt MO with 4 Be for M in 16 formula units, with its cations in a quasi-random order, stress-free: M changes"], "method": "Plane-wave PAW DFT in VASP 6.6.1 (a patched build, r10), at 0 K and without spin, in a neutral periodic cell, Mg₁₂Be₄O₁₆. It has a cutoff of 600 eV, mostly the GW potentials, a correction for Pulay stress, and 16 k-points, moved a quarter of a step off Γ. Its cations' order is the one in that cell whose pair correlations are nearest to a random alloy's. The learned potential PET-MAD searched for distortions from 198 shaken starts, and PBEsol relaxed its lowest 3 minima and went on from the lowest. As each Be can leave its site in many ways, the stress-free cell at first had three searches, of which a later one replaced the first only if PBEsol put it 3 meV per formula unit lower. As the cell repeats, its added Be atoms form endless rows of sites under 4 Å apart. Each functional relaxed the atoms and the lattice itself, and went on downhill wherever a vibration at Γ was unstable, alone or with a strain, whose stiffness was taken from the learned potential. So only distortions with this cell's period were tried. PBEsol then relaxed the cell again from the lowest minimum of at least eight more searches, each four times as long as the first and from another seed. None ended in another form of this phase that was clearly lower. Lower forms may remain. Each other phase has its own search and relaxations, in a cell and on a k-mesh of its own. The wurtzite cell had no test of its vibrations in DFT. The wurtzite's search gave more than one form that PBEsol put within 20 meV per formula unit of its lowest, or within 5 meV for each 1% less volume, so r²SCAN+rVV10 and the LDA relaxed each of them. In r²SCAN+rVV10 and the LDA one of the others ended lower. Each such form was then relaxed in the remaining functionals, and each kept its own lowest. HSE06's energies are for the r²SCAN+rVV10 structures, as PBEsol's on a fine k-mesh plus the hybrid's change from it on a coarse one. For the wurtzite cell it has the lower of two: on the form that r²SCAN+rVV10 kept, and on that functional's relaxation of the one that PBEsol had chosen.", "definitions": "A formula unit is that of the undoped host, MgO, with its share of any added or missing atoms. Energies have no zero-point or thermal part, and no surfaces. A cell's framework is the bonds of the cations on Mg's sites, up to 1.3 times each one's mean length. The cell counts as its phase while it keeps most of the ideal framework's bonds, gains few others, and keeps roughly its shape, so it may be tilted, distorted, or rebuilt around a dopant. Coordinations are Hoppe's effective ones. Wurtzite includes its flattened form, in which each atom has five bonds. Other compounds of these elements, which weren't tried, may lie lower.", "known_errors": ["Against measurements, where the first method is judged by marks that were set beforehand.", "Whether (Be,Mg)O films grow as rock salt or as wurtzite, in r²SCAN+rVV10, PBEsol, the LDA and HSE06: it's right in 2, 2, 2 and 2 of 2 (mark 100%). That passes.", "No energy of splitting has a check against measurements.", "In four cases, finer k-meshes moved these energies by up to 1.5 meV per formula unit (6% of that difference), and HSE06's by up to 4 meV (1% of that one).", "A doped cell is one arrangement, and not an average over them. So the arrangement, and the cell's shape, can decide the sign of a change, and of a trend with the share.", "The learned potential slightly favours polar forms. Of the first 135 cells that were searched again from another seed, two ended lower, by 1 and 4 meV per formula unit. "], "doubts": ["Some of these results are doubtful; see the notes after them."], "a_formula_unit_could_split_into": {"rock-salt MgO": 0.75, "wurtzite BeO": 0.25}, "the wurtzite phase's energy over the rock-salt one's, in meV per formula unit": {"r²SCAN+rVV10": 43.1, "PBEsol": 26.2, "LDA": 47.4, "HSE06": 4.0, "methods_agree_on_the_sign": "yes"}, "its energy over the compounds into which it could split, in meV per formula unit": {"r²SCAN+rVV10": 294.7, "PBEsol": 286.5, "LDA": 300.7, "HSE06": 290.7, "methods_agree_on_the_sign": "yes"}, "changes": {"from": "rock-salt MgO, stress-free", "the wurtzite phase's energy over the rock-salt one's, in meV per formula unit": {"r²SCAN+rVV10": -112.2, "PBEsol": -106.6, "LDA": -114.9, "HSE06": -98.7, "methods_agree_on_the_sign": "yes"}}, "each_phase_in_r²SCAN+rVV10": {"rock-salt": {"space_group": "P1", "a_b_c_A": [4.151, 4.143, 4.178], "volume_per_formula_unit_A3": 17.94, "mean_bond_A_and_coordination": {"Be": [1.593, 2.9], "Mg": [2.079, 5.8]}, "framework's_bonds": {"ideal": 96, "lost": 12, "new": 0}, "largest_shift_from_an_ideal_site_A": 0.95, "HSE06_gap_eV": 6.49}, "wurtzite": {"space_group": "P1", "a_b_c_A": [3.292, 3.302, 4.261], "volume_per_formula_unit_A3": 20.24, "mean_bond_A_and_coordination": {"Mg": [2.006, 4.6], "Be": [1.646, 3.4]}, "framework's_bonds": {"ideal": 64, "lost": 2, "new": 12}, "largest_shift_from_an_ideal_site_A": 0.56, "HSE06_gap_eV": 5.2}, "rock-salt MgO": {"space_group": "Fm-3m", "a_b_c_A": [4.187, 4.187, 4.187], "volume_per_formula_unit_A3": 18.35, "mean_bond_A_and_coordination": {"Mg": [2.093, 6.0]}, "framework's_bonds": {"ideal": 48, "lost": 0, "new": 0}, "largest_shift_from_an_ideal_site_A": 0.0, "HSE06_gap_eV": 6.66}, "wurtzite BeO": {"space_group": "P6_3mc", "a_b_c_A": [2.691, 2.691, 4.37], "volume_per_formula_unit_A3": 13.7, "mean_bond_A_and_coordination": {"Be": [1.645, 4.0]}, "framework's_bonds": {"ideal": 16, "lost": 0, "new": 0}, "largest_shift_from_an_ideal_site_A": 0.03, "HSE06_gap_eV": 9.6}}, "notes_on_the_results": {"doubts": ["The wurtzite cell ends in another form in PBEsol than in r²SCAN+rVV10 and the LDA, so their values are for different structures, in which some distances differ by about 1.0 Å or more, even at one volume.", "The functionals end in different forms of the wurtzite cell, whose framework's bonds number 74 in r²SCAN+rVV10, 65 in PBEsol and 74 in the LDA.", "HSE06's energy for the wurtzite cell isn't for the form that r²SCAN+rVV10 kept, but for another of that functional's relaxed forms, which HSE06 puts 2 meV per formula unit lower."]}, "run_times": ["a search with the learned potential PET-MAD, 5 runs (8 to 32 atoms): 26 to 276 s each on 16 vCPUs (AMD EPYC).", "a search with the learned potential PET-MAD, 17 runs (32 atoms): 120 to 281 s each on 32 vCPUs (AMD EPYC, Intel Xeon).", "PBEsol relaxation in VASP, 17 runs (32 atoms): 38 to 152 s each on 32 vCPUs (AMD EPYC, Intel Xeon).", "PBEsol forces on displaced atoms in VASP, 14 runs (32 atoms): 299 to 779 s each on 32 vCPUs (AMD EPYC, Intel Xeon).", "r²SCAN+rVV10 relaxation in VASP, 7 runs (32 atoms): 171 to 549 s each on 32 vCPUs (AMD EPYC, Intel Xeon).", "PBEsol permittivity and Born charges by perturbation theory in VASP, 2 runs (32 atoms): 273 to 276 s each on 32 vCPUs (AMD EPYC).", "r²SCAN+rVV10 forces on displaced atoms in VASP, 6 runs (32 atoms): 244 to 558 s each on 32 vCPUs (AMD EPYC).", "LDA relaxation in VASP, 7 runs (32 atoms): 45 to 156 s each on 32 vCPUs (AMD EPYC, Intel Xeon).", "LDA forces on displaced atoms in VASP, 3 runs (32 atoms): 196 to 380 s each on 32 vCPUs (AMD EPYC).", "r²SCAN+rVV10 relaxation under constant forces in VASP, 2 runs (32 atoms): 285 to 398 s each on 32 vCPUs (AMD EPYC).", "PBEsol relaxation under constant forces in VASP, 2 runs (32 atoms): 95 to 648 s each on 32 vCPUs (AMD EPYC).", "LDA permittivity and Born charges by perturbation theory in VASP (32 atoms): 254 s on 32 vCPUs (AMD EPYC).", "LDA relaxation under constant forces in VASP, 2 runs (32 atoms): 88 to 95 s each on 32 vCPUs (AMD EPYC).", "r²SCAN+rVV10 levels on a fine mesh in VASP (32 atoms): 129 s on 32 vCPUs (AMD EPYC).", "PBEsol levels on a fine mesh in VASP, 4 runs (32 atoms): 66 to 128 s each on 32 vCPUs (AMD EPYC, Intel Xeon).", "LDA levels on a fine mesh in VASP (32 atoms): 64 s on 32 vCPUs (Intel Xeon).", "HSE06 single point in VASP, 5 runs (8 to 32 atoms): 30 to 606 s each on 32 vCPUs (AMD EPYC, Intel Xeon).", "dielectric-dependent hybrid single point in VASP (32 atoms): 400 s on 32 vCPUs (AMD EPYC).", "PBEsol relaxation in VASP, 4 runs (8 to 16 atoms): 9 to 29 s each on 16 vCPUs (AMD EPYC, Intel Xeon).", "PBEsol forces on displaced atoms in VASP (16 atoms): 86 s on 16 vCPUs (AMD EPYC).", "r²SCAN+rVV10 relaxation in VASP, 2 runs (8 to 16 atoms): 57 to 439 s each on 16 vCPUs (AMD EPYC, Intel Xeon).", "PBEsol permittivity and Born charges by perturbation theory in VASP (16 atoms): 111 s on 16 vCPUs (Intel Xeon).", "r²SCAN+rVV10 forces on displaced atoms in VASP (16 atoms): 383 s on 16 vCPUs (AMD EPYC).", "LDA relaxation in VASP, 2 runs (8 to 16 atoms): 5 to 36 s each on 16 vCPUs (Intel Xeon).", "LDA forces on displaced atoms in VASP (16 atoms): 42 s on 16 vCPUs (AMD EPYC).", "PBEsol levels on a fine mesh in VASP, 2 runs (8 to 16 atoms): 25 to 38 s each on 16 vCPUs (AMD EPYC, Intel Xeon)."]}